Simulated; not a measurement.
{"formula": "Ag2CuFeO4", "space_group": "P2/m", "property": "band gap", "method": {"name": "HSE06, without phonons or spin–orbit coupling", "program": "dft", "known_error": "In our tests on 44 magnetic insulators of 3d metals, HSE06 missed the measured gap, mostly an edge of absorption, by 0.7 eV on average, and was usually too wide."}, "notes": ["Whether the gap is direct is judged in the zone of the magnetic cell, which is 4 times as large as the crystal's primitive cell and folds its bands.", "HSE06 can hold up moments and open a false gap in a compound that is really a metal, as many with one d electron or a mixed valence are.", "The remaining notes are on the crystal's structure and ground state.", "r²SCAN binds monovalent Cu in oxides too weakly against divalent Cu and the metal, by about 0.1 eV for each Cu atom in our test against measurement. So it makes Cu₂O unstable against CuO and Cu, though the real one is stable.", "r²SCAN+U can choose the wrong magnetic order, or give one to a crystal that really has none."], "caution": "The crystal's structure or ground state is in some doubt; see the notes after the results.", "values": {"band_gap_eV": 1.31, "gap_type": "indirect", "least_direct_gap_eV": 1.39, "sizes_of_the_largest_moments_within_atomic_spheres_μB": {"Fe": 4.04, "Cu": 1.06, "O": 0.38}}, "structure": {"cell": {"a": 5.185, "b": 3.009, "c": 6.427, "beta": 105.42}, "sites": [["Ag", "1a", 0, 0, 0], ["Ag", "1e", 0.5, 0.5, 0], ["Cu", "1f", 0, 0.5, 0.5], ["Fe", "1g", 0.5, 0, 0.5], ["O", "2m", 0.1076, 0, 0.335], ["O", "2n", 0.3858, 0.5, 0.6654]], "relaxed_in": "r²SCAN+U (U = 2.5 eV on Fe)", "starting_structure": "a calculated one, made by putting other elements into a structure from the Materials Project or the Crystallography Open Database and relaxing it with the learned potential PET-OMat"}, "ground_state": {"method": "r²SCAN+U", "program": "dft", "energy_above_hull_meV_per_atom": 8, "band_gap_eV": 0.42, "magnetic_order": "antiferromagnetic"}, "notes_on_the_results": {"notes": ["The remaining notes are on the crystal's structure and ground state.", "In its magnetic order, a distortion shifts atoms by up to 0.01 Å, which is averaged out in the structure that is given."]}, "run_times": {"this_property": ["HSE06 single point with band energies (32 atoms, 18 k-points, bands at 10 k-points, spin-polarised): 76 s on 32 vCPUs (AMD EPYC)."]}}